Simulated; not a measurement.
{"formula": "Sc7In3", "space_group": "Immm", "property": "magnetic ground state among collinear orders", "method": {"name": "r²SCAN", "program": "dft", "known_error": "On metals with no moment on V to Ni or in an f shell in our tests, it told rightly whether a magnet has a net moment or is an antiferromagnet in 4 of 7, gave moments to 7 of 18 that have no magnetic order, and made weak magnets' moments several times too large. Its competing phases and elements may have used any of our builds. Put on one zero, their energies agreed within 0.13 meV per atom in nine of ten, but about one magnetic run in fifty ended in another state."}, "notes": ["The moments are spins alone, and a site's is that within a sphere whose radius is about 0.4 of its atom's shortest bond.", "A label such as Sc1 counts that element's sites, in the structure's order.", "The polarisation is averaged over about 0.1 eV.", "r²SCAN can give a metal moments that are too large, or that the real one lacks, and can choose the wrong order."], "caution": "Some of these results are doubtful; see the notes after them.", "values": {"magnetic_order": "ferromagnetic", "kind_of_order_is_decided_in_this_method": false, "net_moment_μB_per_formula_unit": 3.81, "magnetisation_T": 0.19, "site_moments_μB": {"Sc1": 0.32, "Sc2": 0.25, "Sc3": 0.45, "In1": -0.08, "In2": -0.04}, "spin_polarisation_at_fermi_level_percent": 69, "list_of_orders": [{"order": "parallel spins", "energy_meV_per_magnetic_atom": 0}, {"order": "spins opposed in none of the Sc3–Sc3 pairs at 3.19 Å, none of the Sc1–Sc3 pairs at 3.32 Å, all of the Sc2–Sc3 pairs at 3.35 Å and all of the Sc2–Sc2 pairs at 4.26 Å", "energy_meV_per_magnetic_atom": 2.8}, {"order": "spins opposed in half of the Sc2–Sc2 pairs at 4.26 Å (0.3 μB on only 3/7 of the Sc)", "energy_meV_per_magnetic_atom": 14.4}]}, "structure": {"cell": {"a": 4.844, "b": 6.325, "c": 15.13}, "sites": [["Sc", "2a", 0, 0, 0], ["Sc", "4j", 0.5, 0, 0.2996], ["Sc", "8l", 0, 0.2458, 0.3944], ["In", "2d", 0.5, 0, 0.5], ["In", "4i", 0, 0, 0.1968]], "relaxed_in": "r²SCAN", "starting_structure": "a calculated one from the Alexandria database"}, "ground_state": {"method": "r²SCAN", "program": "dft", "energy_above_hull_meV_per_atom": 15}, "notes_on_the_results": {"notes": ["By their coarse meshes of k-points, the list's energies can be several meV off.", "The magnetic order is undecided, since the lowest states are too close to rank with confidence. One of them has opposed spins and no net moment, and the values are for another.", "This is the lowest state found from 34 collinear starts. The list's distances and energies, per Sc, are from rougher runs with fewer k-points, on the structure relaxed from parallel spins. With the two compared states relaxed and with the full k-points, the best other state lies 2.3 meV per Sc higher. The list leaves out further states, from +28 up."]}}